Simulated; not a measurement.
{"formula": "Sr8Au2Zn", "space_group": "C2/m", "property": "Mössbauer parameters", "of": {"nucleus": "197Au"}, "method": {"name": "r²SCAN", "program": "dft", "known_error": "Those of linear gold(I) were 11 to 38% too small, and those of square-planar gold(III) up to 1.9 mm/s off, most of all where the measured one is near zero. These runs use the DFT code's usual PAW data, as the ground state did."}, "notes": ["The hyperfine field rests on the calculated magnetic order, leaves out its orbital and dipolar parts, which can be as large, and isn't given as a value. It has hardly been tested at this nucleus, and may be several times off.", "Spin–orbit coupling is left out, which can move the gradients at and beside Au. In our tests it moved some heavy elements' by next to nothing, and Bi's in Bi₂Se₃ by over half.", "The gradients are those of the magnetic state, whose order, uneven filling of the orbitals or slight distortion can give a site a gradient or an asymmetry that the structure's symmetry forbids.", "The line was fitted to shifts from −1.47 to +2.45 mm/s, so one outside that range may be further off."], "caution": "The crystal's structure or ground state is in some doubt; see the notes after the results.", "values": {"sites": {"Au": {"isomer_shift_mm_per_s": null, "quadrupole_splitting_mm_per_s": 0.05, "Vzz_1e21_V_per_m2": 0.43, "asymmetry": 0.06, "Vzz_axis": "at 54° to its shortest bond (to Sr)", "contact_hyperfine_field_T": null}}}, "structure": {"cell": {"a": 21.166, "b": 5.309, "c": 7.912, "beta": 104.88}, "sites": [["Sr", "4i", 0.0917, 0, 0.4414], ["Sr", "4i", 0.1731, 0, 0.9691], ["Sr", "4i", 0.2874, 0, 0.666], ["Sr", "4i", 0.4568, 0, 0.1973], ["Au", "4i", 0.3093, 0, 0.2797], ["Zn", "2a", 0, 0, 0]], "relaxed_in": "r²SCAN", "starting_structure": "a calculated one from the Alexandria database"}, "ground_state": {"method": "r²SCAN", "program": "dft", "energy_above_hull_meV_per_atom": 85, "magnetic_order": "ferromagnetic", "kind_of_order_is_decided_in_this_method": false}, "notes_on_the_results": {"notes": ["The parameters are for atoms at rest. Velocities are for the γ ray of 77.3 keV. The splitting has the sign of eQVzz, for the ground level's tabulated quadrupole moment Q of +547 mb (Stone, IAEA, INDC(NDS)-0833, 2021).", "At Au the isomer shift comes out as +5.97 mm/s.", "At Au, a coarser mesh of k-points changes the quadrupole splitting by 0.01 mm/s.", "At Au the calculation gives a contact hyperfine field of −23.7 T, counted as positive along the crystal's net spin moment.", "The isomer shift is against a source in Pt, from the density at the nucleus by a straight line that is fitted to the measured shifts of 12 sites. It misses those by nearly a fifth of their range, so the shift isn't given as a value.", "The remaining notes are on the crystal's structure and ground state.", "The magnetic order is undecided, since no order with opposed spins was tried. DFT often gives a metal weak moments that the real one lacks, so this one's may not be real."]}, "run_times": {"this_property": ["r²SCAN single point with electric field gradients (11 atoms, 480 k-points, spin-polarised): 2.0 min on 16 vCPUs (Intel Xeon).", "r²SCAN single point with electric field gradients on a coarser k-mesh as a check (11 atoms, 225 k-points, spin-polarised): 85 s on 16 vCPUs (Intel Xeon).", "Together these used 54 vCPU-minutes."]}}